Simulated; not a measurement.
{"formula": "Ba3PtAg2", "space_group": "P2/m", "property": "Bader charges", "method": {"name": "r²SCAN, with Bader's analysis of the density", "program": "our DFT code", "known_error": "In our tests on over 100 crystals, our DFT code's and VASP's mean charges of an element differed by 0.01 e in the median, and by about 0.3 e at most, in perchlorates, where our DFT code's match a calculation with all the electrons."}, "notes": ["Sites are numbered by element in the order of the structure's list, and are given only where an element's atoms differ by 0.05 e or more.", "A Bader charge is not an oxidation state: in a salt it's usually smaller, and in an alloy it also counts how the atoms share the space.", "Our own script averages the atoms' charges, and gives any maximum of the density on a bond between two like atoms of a non-metal or metalloid to those atoms.", "Electrons between the atoms, as in an electride, count as an atom's unless the density has a maximum there.", "The values leave out spin–orbit coupling."], "values": {"mean_charges_e": {"Ba": 1.15, "Pt": -1.62, "Ag": -0.92}, "charges_of_unlike_sites_e": {"Ba1": 1.03, "Ba2": 1.21}, "mean_basin_volumes_Å3": {"Ba": 32.3, "Pt": 39.3, "Ag": 39.9}}, "structure": {"cell": {"a": 5.924, "b": 4.353, "c": 8.796, "beta": 107.9}, "sites": [["Ba", "1a", 0, 0, 0], ["Ba", "2n", 0.3733, 0.5, 0.7164], ["Pt", "1d", 0.5, 0, 0], ["Ag", "2m", 0.1575, 0, 0.4038]], "relaxed_in": "r²SCAN", "starting_structure": "a calculated one from the Alexandria database"}, "ground_state": {"method": "r²SCAN", "program": "our DFT code", "energy_above_hull_meV_per_atom": 107, "magnetic_order": "none"}, "run_times": {"this_property": ["Our DFT code, r²SCAN single point with Bader charges (6 atoms, 384 k-points): 51 s on 4 vCPUs (Intel Xeon)."]}}